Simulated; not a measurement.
{"property": "core-level binding energies and their shifts (XPS)", "surface": "bare W(110)", "species": "N2H4 (hydrazine), adsorbed whole. 2 of its N are each bonded to 1 W of the surface.", "structure_from": "r²SCAN+rVV10 in our DFT code relaxed it, after a search with a learned potential. It's the lowest structure found in which the adsorbate stays whole, and its reactions, which may lead lower, weren't searched for. In that functional it lies at -2.04 eV from the clean slab and the free adsorbate.", "series": ["Core levels after adsorption of N2H4 on the close-packed faces of bare metals, changing the metal", "Core levels after adsorption of N2H4 on the metals, nitrides and oxides that meet in selective deposition, changing the surface"], "slab": "The slab was cut from the bulk crystal, with 4 atomic layers. The lowest 2 are held at the bulk's places. Here its cell has 64 W, 2 N and 4 H in all, on 1.13 nm², which makes 0.88 of the added species per nm².", "definition": "A binding energy is the energy that takes one electron out of that atom's core shell, with the other electrons relaxed and the nuclei held, as in the main line of an X-ray photoelectron spectrum (XPS). It counts from the Fermi level. For a shift from a gas, the clean face's work function is added. A shift is this line less the other, so that a positive one is a higher binding energy. Its initial-state part is the change in the depth of the shell's Kohn–Sham level without a hole, and its final-state part is the rest, which is negative where the hole is better screened. Satellites, multiplets and vibrations are left out.", "method": "Plane-wave PAW DFT in VASP 6.6.1, in r²SCAN, RPBE and PBEsol, all on that one structure, with a cutoff of 450 eV, real-space projectors, Gaussian smearing of 0.15 eV, a Γ-centred 3×3 mesh, and the Coulomb kernel cut off across the vacuum. The PAW files are W_sv_GW, N_GW and H. Each energy is the difference of two self-consistent total energies, with and without the hole (ΔSCF). The hole is spherical and has no spin, and the rest of the core is frozen. The runs have no spin. The electron goes to the Fermi level. Our own classical correction, for a charge and its mirror image with the calculated dipole, takes out the repulsion of the hole's periodic images. Charges are Bader's, from critic2, and count the hole's own. They're only a rough guide to a shift, since a hole makes its atom's basin swell, and the border between two atoms of one element moves easily. So a species' gain of Bader electrons overstates what the hole draws from the slab, most of all where its atom is bonded to the surface. A bond here is a distance within about 0.4 Å of the sum of two covalent radii.", "scale": "The calculation gives only differences, so each functional is made to match one measured line of each element, which no shift depends on: N 1s at 405.52 eV in NH3 gas (as given by Jana and Herbert, 2023); W 4f7/2 at 31.4 eV from the Fermi level in tungsten (as given by the X-Ray Data Booklet).", "known_errors": "Our lab check was on faces of metals, clean and with atoms or small molecules. r²SCAN missed 19 measured shifts of the substrate's own top atoms by 0.07 eV on average, or 20% of their mean size (RPBE by 0.06 eV and PBEsol by 0.06 eV), and by 0.1 at most, and had the right sign in 15 of the 15 of 0.2 eV or more. It missed 34 binding energies by 0.20 eV on average, or 0.05% (RPBE by 0.26 eV and PBEsol by 0.27 eV), and by 0.7 at most. In a change of those from one species or surface to another it missed by 0.29 eV, or 23% of the changes' mean size. That met our own marks. It had no case like this one, with such a species on this sort of substrate, so these values' errors may be larger. On the molecules by which we chose the PAW files, r²SCAN's shifts differed on average from those of all-electron PySCF, whose whole core relaxes, by 0.04 eV for N (1%; 8 molecules; 0.02 eV in the final-state part alone) and 0.07 eV for W (1%; 4 molecules; 0.03 eV in the final-state part alone). In tests on Al, Cu or Ru, a line moved by 0.02 eV on average and 0.07 at most with the holes twice as far apart, at the same coverage (6 holes, in PBEsol); by 0.01 eV on average and 0.02 at most with a finer k-mesh (6 holes, in PBEsol); by 0.04 eV on average and 0.14 at most with a cutoff of 600 eV and exact projectors (6 holes, in r²SCAN). At the top of a tall species the holes' distance moved one by 0.11 eV. No thicker slab of a metal was tested. No shift of a surface species from a free molecule was checked against measurements, and such a one also has the error of the face's vacuum level. The lines are for this coverage, and include the field of the species in the other cells. In three PBEsol tests outside metals, a quarter of the coverage moved a line by 0.14 to 0.37 eV, or 14 to 27% of the species' change to the vacuum level. A line also depends on its structure: bonds 0.02 Å shorter moved one molecule's Hf 4f by 0.22 eV.", "substrate": {"about": "Its own lines are of a hole in a supercell of 64 atoms of the bulk crystal, at the slab's calculated lattice. The scales' crystals have lattices of their own, so even a pure metal's line can differ a little from the one that sets its scale.", "binding_energy_eV": {"W 4f7/2": {"r²SCAN": 31.39, "RPBE": 31.39, "PBEsol": 31.39}}, "clean_face's_work_function_eV": {"r²SCAN": 4.92, "RPBE": 4.68, "PBEsol": 4.92}, "work_function_with_the_species_in_r²SCAN_eV": 3.67}, "lines": [{"line": "N 1s", "atom": "N1", "which_is": "N in N2H4, bonded to 2 H and N, and to W of the surface", "atoms_like_it_with_itself": 2, "bond_lengths_ang": {"H": [1.02, 1.02], "N": [1.46], "surface W": [2.28]}, "height_over_the_clean_face's_outermost_heavy_atom_ang": 2.2, "binding_energy_eV": {"r²SCAN": 401.26, "RPBE": 401.19, "PBEsol": 401.23}, "shifts": [{"from": "free N2H4's N bonded to 2 H and N", "eV": {"r²SCAN": 0.22, "RPBE": -0.06, "PBEsol": 0.15}, "initial-state_part_in_r²SCAN_eV": 3.9, "final-state_part_in_r²SCAN_eV": -3.68}], "in_r²SCAN": {"bader_charge_without_and_with_the_hole_e": [-0.87, -1.06], "species'_gain_of_bader_electrons_with_the_hole": 0.68, "correction_for_the_hole's_images_already_included_eV": 0.0}}, {"line": "W 4f7/2", "atom": "W2", "which_is": "surface W bonded to 10 W, and to N of the species", "atoms_like_it_with_itself": 2, "bond_lengths_ang": {"W": "2.71 to 3.21", "species N": [2.28]}, "height_over_the_clean_face's_outermost_heavy_atom_ang": 0.1, "binding_energy_eV": {"r²SCAN": 31.25, "RPBE": 31.26, "PBEsol": 31.27}, "shifts": [{"from": "the substrate's own line", "eV": {"r²SCAN": -0.14, "RPBE": -0.13, "PBEsol": -0.12}, "initial-state_part_in_r²SCAN_eV": 0.03, "final-state_part_in_r²SCAN_eV": -0.17}], "in_r²SCAN": {"bader_charge_without_and_with_the_hole_e": [0.17, -0.41], "correction_for_the_hole's_images_already_included_eV": 0.0}}], "agreement_of_the_functionals": {"shifts_whose_sign_they_agree_on": 1, "shifts_whose_sign_they_disagree_on": 0, "other_shifts_within_0.1_eV_of_zero_in_one_or_more": 1, "their_mean_span": "0.15 eV, or 82% of the shifts' mean size"}, "clean_face's_top_atoms'_binding_energies_in_r²SCAN_eV": ["W bonded to 10 W, 0.0 Å deep: 31.16", "W bonded to 14 W, 2.2 Å deep: 31.40"], "structure": {"about": "In Å, with z along the outward normal. The atoms with lines are numbered, and the rest of the species and the slab's nearest atoms follow.", "cell_ang": [[10.951, 0.0, 0.0], [-3.65, 10.325, 0.0], [0.0, 0.0, 20.0]], "atoms": ["N1 0.00 0.00 0.00", "W2 -2.11 -0.14 -2.17", "N -1.43 -0.31 0.00", "H -1.93 0.29 0.66", "H -1.54 -1.28 0.29", "H 0.49 -0.60 0.66", "H 0.11 0.97 0.29", "W 0.68 -0.17 -2.17", "W -4.82 -0.16 -2.24", "W -2.98 2.44 -2.25", "W -1.16 1.13 -4.40", "W -3.01 -1.45 -4.41", "W -1.18 -2.78 -2.29", "W -0.25 2.47 -2.29", "W -3.90 1.13 -4.41", "W -3.91 -2.75 -2.25", "W -0.26 -1.44 -4.40"]}, "run_times": ["the ground state of a slab in VASP, in PBEsol and then RPBE and then r²SCAN (70 atoms): 2,869 s on 16 vCPUs (AMD EPYC).", "a core hole of a slab in VASP, in PBEsol and then RPBE and then r²SCAN, 2 runs (70 atoms): 3,898 to 6,728 s each on 16 vCPUs (AMD EPYC, Intel Xeon)."]}